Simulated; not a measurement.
{"formula": "AlO(OH)", "space_group": "Pnma", "property": "relaxed structure and ground state", "method": {"name": "r²SCAN0", "program": "dft", "in_general": "The crystal is relaxed with density functional theory in a plane-wave PAW code, using r²SCAN0, a hybrid of r²SCAN with a quarter of exact exchange, with spin. DFT starts from a learned potential's guess (PET-MAD or PET-OMat) where that lies near the starting structure, and from the starting structure too where the guess goes far. A few collinear magnetic orders are tried wherever a moment survives, and the relaxation keeps the starting symmetry unless such an order lowers it. All this is at 0 K, for perfectly ordered crystals, without zero-point energy, spin–orbit coupling, a Hubbard U or long-range dispersion forces. Here r²SCAN relaxes each crystal first and searches its magnetic orders. r²SCAN0 then relaxes it again on a coarser k-mesh, and its energy is corrected to the usual mesh by the change that r²SCAN shows between the two. In HSE06, where we tested it, that leaves an error of about 2 meV per atom in an insulator, and up to 20 in a metal. Where both functionals give a crystal no moments and a gap of over 0.15 eV, and r²SCAN shows that the coarser mesh displaces its structure, that is corrected in the same way."}, "structure": {"cell": {"a": 9.353, "b": 2.824, "c": 4.383}, "sites": [["Al", "4c", 0.1448, 0.25, 0.0451], ["O", "4c", 0.3008, 0.25, 0.7872], ["O", "4c", 0.4466, 0.25, 0.3032], ["H", "4c", 0.4132, 0.25, 0.0909]], "relaxed_in": "r²SCAN0", "starting_structure": "a measured one from the Crystallography Open Database", "before_relaxation": {"space_group": "Pnma", "cell": {"a": 9.425, "b": 2.845, "c": 4.401}, "sites": [["Al", "4c", 0.1446, 0.25, 0.0448], ["O", "4c", 0.3012, 0.25, 0.7877], ["O", "4c", 0.4465, 0.25, 0.303], ["H", "4c", 0.4124, 0.25, 0.0905]]}}, "values": {"volume_Å3_per_atom": 7.24, "density_g_per_cm3": 3.44, "formation_energy_eV_per_atom": -2.556, "band_gap_eV": 9.06, "least_direct_gap_eV": 9.06, "magnetic_order": "none"}, "measured": ["Measured at an unlisted temperature: a = 9.425 Å, b = 2.845 Å and c = 4.401 Å (Hill, Physics and Chemistry of Minerals, 1979; COD 9005758). The relaxed volume is 1.9% smaller. In the measured cell, the relaxed fractional coordinates put every atom within 0.01 Å of its measured place."], "notes_on_the_results": {"notes": ["Relaxed AlO(OH): space group Pnma, 16 atoms in the primitive cell, 7.24 Å³ per atom, 3.44 g/cm³", "Neighbours: Al has 6 O at 1.84 to 1.97 Å [AlO₆ octahedron, angles 77 to 100°]. O1 has 1 H at 1.70 Å on another atom and 3 Al (2 at 1.84 and 1 at 1.85 Å). O2 has 1 H at 0.98 Å and 3 Al (2 at 1.96 and 1 at 1.97 Å). H has 1 O at 0.98 Å, and faces 1 O at 1.70 Å (O–H···O 160°). The shortest Al–Al distance is 2.82 Å.", "Formation energy: −2.556 eV per atom, from fcc Al (space group Fm-3m), O₂ molecules and H₂ molecules.", "Magnetism: no moments.", "r²SCAN had relaxed the crystal to 7.36 Å³ per atom.", "Band gap (r²SCAN0): 9.06 eV, direct, at Γ. On this structure r²SCAN's gap is 6.73 eV, and direct."]}, "run_times": {"this_calculation": ["r²SCAN single point, 4 runs (16 atoms): from 4 s (24 k-points) to 12 s (324 k-points) on 4 vCPUs (AMD EPYC), summing to 34 s.", "r²SCAN relaxation (16 atoms, 80 k-points, 6 steps): 8 s on 4 vCPUs (AMD EPYC).", "r²SCAN0 relaxation (16 atoms, 24 k-points, 7 steps): 18 s on 16 vCPUs (AMD EPYC).", "r²SCAN single point with band energies (16 atoms, 80 k-points, bands at 126 k-points): 4 s on 16 vCPUs (AMD EPYC).", "r²SCAN single point with band energies (16 atoms, 80 k-points, bands at 4 k-points): 4 s on 4 vCPUs (AMD EPYC).", "r²SCAN0 single point (16 atoms, 64 k-points): 7 s on 16 vCPUs (AMD EPYC).", "Together these used 11 vCPU-minutes."]}}